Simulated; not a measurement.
{"formula": "ScTi9N9", "space_group": "P-1", "property": "Bader charges", "method": {"name": "r²SCAN, with Bader's analysis of the density", "program": "our DFT code", "known_error": "In our tests on over 100 crystals, our DFT code's and VASP's mean charges of an element differed by 0.01 e in the median, and by about 0.3 e at most, in perchlorates, where our DFT code's match a calculation with all the electrons."}, "notes": ["Sites are numbered by element in the order of the structure's list, and are given only where an element's atoms differ by 0.05 e or more.", "A Bader charge is not an oxidation state: in a salt it's usually smaller, and in an alloy it also counts how the atoms share the space.", "Our own script averages the atoms' charges, and gives any maximum of the density on a bond between two like atoms of a non-metal or metalloid to those atoms.", "Electrons between the atoms, as in an electride, count as an atom's unless the density has a maximum there."], "structure": {"cell": {"a": 5.2, "b": 6.016, "c": 6.737, "alpha": 77.11, "beta": 75.06, "gamma": 73.17}, "sites": [["Sc", "1a", 0, 0, 0], ["Ti", "1c", 0, 0.5, 0], ["Ti", "2i", 0.1864, 0.297, 0.6015], ["Ti", "2i", 0.1913, 0.8074, 0.6059], ["Ti", "2i", 0.3924, 0.6034, 0.1905], ["Ti", "2i", 0.3968, 0.1009, 0.2067], ["N", "1f", 0.5, 0, 0.5], ["N", "2i", 0.098, 0.4005, 0.3006], ["N", "2i", 0.1016, 0.8974, 0.3066], ["N", "2i", 0.3065, 0.2051, 0.8962], ["N", "2i", 0.3067, 0.6933, 0.8984]], "relaxed_in": "r²SCAN", "starting_structure": "a calculated one from the Materials Project"}, "values": {"mean_charges_e": {"Sc": 1.73, "Ti": 1.67, "N": -1.86}, "charges_of_unlike_sites_e": {"Ti1": 1.85, "Ti2": 1.59, "Ti3": 1.56, "Ti4": 1.6, "Ti5": 1.84}, "mean_basin_volumes_Å3": {"Sc": 8.1, "Ti": 8.9, "N": 11.6}}, "ground_state": {"method": "r²SCAN", "program": "our DFT code", "energy_above_hull_meV_per_atom": 18, "magnetic_order": "none"}, "run_times": {"this_property": ["Our DFT code, r²SCAN single point with Bader charges (19 atoms, 480 k-points): 22 s on 16 vCPUs (AMD EPYC)."]}}